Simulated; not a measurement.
{"formula": "Sb3Te", "space_group": "R-3m", "property": "plasma frequency and Fermi velocity", "method": {"name": "r²SCAN+rVV10", "program": "The DFT code and BoltzTraP2 26.3.1", "known_error": "In our tests on 28 metals, its plasma frequencies missed the measured ones by 13% in the median and were mostly too high, most of all in the magnets Fe and FeSn, at 1.7 and 2.6 times the measured."}, "notes": ["BoltzTraP2 interpolated the bands from 1248 irreducible k-points. The sums over the Fermi surface are at 300 K, without spin–orbit coupling. The plasma frequency is Drude's, unscreened. All electrons are taken to have one mean free path λ, which isn't calculated. Correlations that make electrons heavier are left out."], "values": {"plasma_frequency_eV": 9.24, "rms_fermi_velocity_1e5_m_per_s": 13.5, "resistivity_times_mean_free_path_1e-16_ohm_m2": 8.12, "lowest_plasma_frequency_eV": 9.19, "highest_plasma_frequency_eV": 9.33, "resistivity_times_mean_free_path_along_best_axis_1e-16_ohm_m2": 7.97, "resistivity_times_mean_free_path_along_worst_axis_1e-16_ohm_m2": 8.21}, "structure": {"cell": {"a": 4.377, "c": 21.591}, "sites": [["Sb", "3a", 0, 0, 0], ["Sb", "6c", 0, 0, 0.2534], ["Te", "3b", 0, 0, 0.5]], "relaxed_in": "r²SCAN+rVV10", "starting_structure": "a calculated one from the Alexandria database"}, "ground_state": {"method": "r²SCAN+rVV10", "program": "dft", "energy_above_hull_meV_per_atom": 83, "magnetic_order": "none"}, "notes_on_the_results": {"notes": ["The plasma frequency is 9.19 eV in the ab plane and 9.33 along c, with a root mean square of 9.24. On their own k-mesh, these sums have 0.54 states per eV and atom at the Fermi level.", "The resistivity times λ is 8.21 × 10⁻¹⁶ Ω m² in the ab plane and 7.97 along c, with a harmonic mean of 8.12."]}, "run_times": {"this_property": ["r²SCAN+rVV10 single point with band energies, 2 runs (4 atoms, 392 k-points): 7 s (bands at 88 k-points) and 7 s (bands at 169 k-points) on 4 vCPUs (AMD EPYC).", "r²SCAN+rVV10 single point with band energies, 5 runs (4 atoms, 392 k-points): from 7 s (bands at 512 k-points) to 11 s (bands at 1,248 k-points) on 16 vCPUs (AMD EPYC), summing to 44 s.", "BoltzTraP2, band interpolation and Boltzmann transport, 4 runs (4 atoms): from 8 s (3 bands, 88 irreducible k-points) to 15 s (4 bands, 1,248 irreducible k-points) on 4 vCPUs (Intel Xeon), summing to 43 s.", "Together these used 16 vCPU-minutes."]}}